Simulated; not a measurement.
{"material": "amorphous SiO₂/largely crystalline HfO₂ with an oxide layer of 75% Ca and 25% Mg", "family": "dipole layers between amorphous silica and largely crystalline hafnia", "design": {"dopant": "Ca", "codopant": "Mg", "share": 25}, "added_cations_1e14_per_cm2": {"Ca": 5.44, "Mg": 1.81}, "method": "Learned potentials made this structure. NEP89 quenched the two films, and PET-MAD relaxed them, and then, with every mass set to 25 u, melted the middle of the stack at 5000 K, held it at 3200 K for 4.5 ps, cooled it to 1400 K in 9 ps and then to 100 K, and relaxed it. r²SCAN at 500 eV (PAW, Γ point, dipole correction) then relaxed it for up to 12 steps, towards 0.12 eV/Å. Atoms tagged 0 stayed where the potentials put them, and those tagged 2 moved as one body. The undoped stacks' and crystalline oxides' values were calculated beforehand in the DFT code, with the same PAW files. A threshold shift is the vacuum step of a blank, which is the same stack with a layer of HfO₂, less this stack's.", "check_against_measurements": "This method missed its check: for six elements, differences between mean shifts were 0.32 V off, where 0.25 was allowed and predicting no change gives 0.44. That supports a large change's direction, and not its size. The other quantities are unchecked. No measured shift was compared for Ca.", "limits": "There is no silicon channel, gate metal or fixed charge, and the layer was put at the interface by hand. The potentials have no explicit long-range electrostatics. PET-MAD's energies favour large dipoles more than r²SCAN's do, so it probably exaggerates differences between layers. The slab's free faces can set its gap. The melt's height is fixed by an assumed volume for each oxide, which the added thickness mostly repeats.", "note": "This is one small glass. Its step scatters from glass to glass by 0.6 to 1.2 V, depending on the layer, so only the mean of many is a prediction. A state's shares are as the DFT code divides it among the atoms, and another division would give other shares.", "zero_of_the_shifts": "The blank only adds HfO₂ to HfO₂, which should shift nothing, yet its vacuum step lies 0.26 ± 0.05 V from that of the stack with no layer, for an unknown cause. So the zero of these shifts is unsure by about that much, and those from the blank were mostly more negative than the measured ones.", "threshold_shift_of_all_cells_V": {"mean": -0.756, "standard_error": 0.079, "cells": 127, "mean_from_the_stack_with_no_layer": -0.495}, "r2SCAN": {"vacuum_step_hafnia_less_silica_eV": -1.2, "slab_gap_eV": 3.683, "highest_filled_state_shares": {"O": 0.93, "Si": 0.04, "Hf": 0.0, "Mg": 0.0, "Ca": 0.03}, "lowest_empty_state_shares": {"O": 0.42, "Si": 0.0, "Hf": 0.53, "Mg": 0.01, "Ca": 0.04}, "threshold_shift_V": -0.293, "largest_force_left_eV_per_angstrom": 0.079, "dopants": {"Ca": {"effective_coordination_number": 5.03, "oxygen_bond_angstrom": 2.371, "share_of_its_oxygens_on_Si": 0.59, "share_of_its_oxygens_on_Hf": 0.48}, "Mg": {"effective_coordination_number": 4.19, "oxygen_bond_angstrom": 2.031, "share_of_its_oxygens_on_Si": 0.56, "share_of_its_oxygens_on_Hf": 0.67}}, "Si_O_Si_bridges": 40, "oxygens_on_one_Si": 16, "O_O_bonds": 0}, "HSE06_on_that_structure": {"vacuum_step_hafnia_less_silica_eV": -1.325, "slab_gap_eV": 4.748}, "structure_from_the_learned_potentials": {"cell_angstrom": [10.5, 10.5, 28.0], "elements": "O Si Si O O Si Si O O Si O O Si O O O O O Si O O O O O O O O O Si O O Si O O O Si Si O O O Si O O O Si O O Si O O Si Si Si O Si O O O O Si O O Si Si Si O Si Si O O O O Hf Hf O Hf Hf O O O Hf Hf O O O O O O O O O O Hf O O O Hf Hf Hf O O O O O O Hf O Hf O O O O O O O O O Hf Hf Hf O O O Hf O O O Hf O O Hf Hf Hf O O Hf O O Hf O O Hf O Hf O Mg Ca Ca Ca Ca O Ca Mg Ca O O O O O O", "tags": "1000101111101001001100001010101011101111000010000101110001101010001001101211121122121222121222211212211122211212112222212111111212112122221111221111111111111111", "positions_angstrom": [[10.23, 0.129, 9.671], [2.773, 7.508, 5.919], [5.548, 6.995, 6.723], [3.584, 1.217, 7.664], [4.928, 2.251, 9.663], [3.217, 6.475, 8.429], [10.255, 6.497, 9.991], [1.847, 1.745, 12.998], [2.67, 1.054, 10.318], [2.266, 0.62, 11.862], [7.628, 2.56, 9.145], [2.497, 7.604, 7.518], [2.359, 2.215, 14.512], [8.548, 8.969, 5.761], [0.393, 4.509, 6.498], [9.034, 9.109, 11.552], [6.854, 7.806, 7.235], [10.115, 5.268, 8.86], [3.948, 1.035, 9.256], [6.641, 7.364, 15.137], [9.142, 8.653, 8.331], [6.147, 5.694, 5.961], [2.276, 0.732, 5.532], [8.913, 0.657, 7.298], [0.568, 6.119, 11.333], [10.33, 0.14, 5.154], [0.868, 10.211, 11.844], [8.212, 4.478, 7.205], [9.838, 10.478, 11.247], [4.796, 1.503, 5.382], [5.686, 3.7, 15.826], [2.027, 4.667, 6.451], [3.16, 6.697, 9.999], [9.19, 1.223, 11.97], [4.79, 10.154, 9.558], [0.05, 9.358, 8.752], [6.113, 3.303, 9.257], [3.356, 10.093, 12.416], [6.15, 0.372, 11.784], [0.074, 7.638, 17.74], [6.69, 4.342, 6.662], [7.545, 0.778, 5.038], [4.416, 7.71, 5.767], [2.776, 3.269, 6.042], [6.188, 10.018, 10.427], [5.593, 3.934, 7.804], [2.401, 5.958, 5.483], [9.656, 5.201, 7.313], [9.346, 6.672, 6.702], [5.749, 2.155, 13.862], [8.824, 0.057, 5.766], [1.594, 5.234, 12.396], [7.98, 7.891, 11.332], [0.57, 7.992, 9.609], [1.202, 10.078, 5.859], [2.55, 5.073, 7.939], [4.798, 6.534, 8.083], [8.706, 6.831, 10.347], [0.99, 2.382, 15.404], [6.364, 1.635, 5.795], [6.266, 4.187, 10.558], [6.475, 1.238, 7.377], [4.994, 3.552, 14.348], [3.366, 1.736, 6.148], [7.773, 1.135, 8.36], [0.888, 9.844, 7.449], [8.049, 7.244, 14.327], [8.456, 7.984, 7.027], [6.737, 3.186, 5.55], [2.385, 4.133, 11.598], [7.438, 0.033, 9.49], [1.851, 8.677, 5.266], [2.896, 9.571, 15.584], [4.598, 2.246, 22.536], [4.171, 2.194, 18.167], [8.359, 3.584, 18.722], [1.155, 9.051, 18.877], [2.847, 1.098, 22.961], [3.238, 7.589, 16.041], [4.837, 9.284, 14.698], [2.845, 10.164, 21.433], [6.35, 10.162, 21.432], [6.875, 0.474, 16.22], [4.597, 3.499, 20.955], [4.335, 5.43, 17.367], [6.35, 8.79, 22.902], [9.848, 8.789, 22.913], [8.108, 8.751, 20.95], [8.944, 6.01, 14.834], [2.845, 6.351, 22.962], [4.37, 9.66, 17.227], [4.598, 0.775, 21.146], [9.845, 4.909, 21.438], [8.097, 6.027, 21.142], [6.348, 1.098, 22.96], [7.099, 2.17, 18.011], [6.253, 9.039, 16.267], [4.597, 7.497, 22.533], [10.075, 8.997, 16.155], [1.089, 8.751, 20.95], [8.1, 3.501, 20.953], [1.443, 10.109, 17.181], [6.474, 10.354, 19.246], [8.18, 8.974, 17.281], [1.096, 0.778, 21.144], [2.844, 4.91, 21.44], [4.596, 6.024, 21.147], [1.027, 5.714, 18.445], [8.493, 3.971, 16.767], [6.349, 3.539, 22.908], [5.972, 7.756, 17.879], [8.099, 0.778, 21.141], [0.715, 4.889, 16.753], [8.855, 8.633, 14.627], [1.096, 3.5, 20.957], [2.843, 8.79, 22.901], [6.347, 6.349, 22.96], [8.099, 2.245, 22.535], [6.347, 4.911, 21.437], [4.561, 4.033, 18.718], [4.598, 8.75, 20.95], [2.672, 6.42, 12.874], [9.627, 2.024, 18.519], [7.222, 2.494, 15.886], [7.681, 7.171, 12.742], [2.716, 4.739, 19.294], [9.838, 9.935, 19.258], [8.099, 7.497, 22.533], [0.646, 4.698, 13.617], [9.843, 3.537, 22.911], [8.265, 0.404, 18.124], [4.597, 0.409, 18.756], [1.094, 7.498, 22.534], [9.755, 5.133, 19.259], [9.844, 6.345, 22.962], [9.848, 10.159, 21.435], [9.847, 1.094, 22.962], [1.095, 6.026, 21.146], [4.055, 7.275, 17.788], [8.686, 2.796, 14.489], [6.46, 4.648, 19.27], [9.989, 4.378, 15.194], [2.847, 3.54, 22.912], [1.096, 2.244, 22.539], [3.358, 3.472, 14.51], [4.969, 0.287, 13.394], [10.098, 1.0, 14.046], [4.295, 5.092, 11.275], [2.2, 8.078, 11.449], [7.24, 2.446, 12.035], [5.273, 4.804, 13.398], [7.971, 7.444, 18.935], [0.536, 1.492, 17.175], [4.479, 6.723, 14.313], [3.243, 0.973, 15.048], [2.341, 7.358, 18.852], [2.848, 10.168, 19.385], [1.06, 9.328, 14.796], [6.569, 8.447, 10.734], [9.564, 0.446, 16.366]]}, "structure_after_r2SCAN": {"cell_angstrom": [10.5, 10.5, 28.0], "elements": "O Si Si O O Si Si O O Si O O Si O O O O O Si O O O O O O O O O Si O O Si O O O Si Si O O O Si O O O Si O O Si O O Si Si Si O Si O O O O Si O O Si Si Si O Si Si O O O O Hf Hf O Hf Hf O O O Hf Hf O O O O O O O O O O Hf O O O Hf Hf Hf O O O O O O Hf O Hf O O O O O O O O O Hf Hf Hf O O O Hf O O O Hf O O Hf Hf Hf O O Hf O O Hf O O Hf O Hf O Mg Ca Ca Ca Ca O Ca Mg Ca O O O O O O", "tags": "1000101111101001001100001010101011101111000010000101110001101010001001101211121122121222121222211212211122211212112222212111111212112122221111221111111111111111", "positions_angstrom": [[10.234, 0.155, 9.627], [2.773, 7.508, 5.919], [5.548, 6.995, 6.723], [3.584, 1.217, 7.664], [4.949, 2.259, 9.662], [3.217, 6.475, 8.429], [10.281, 6.507, 9.962], [1.907, 1.826, 12.884], [2.686, 1.048, 10.269], [2.279, 0.641, 11.804], [7.636, 2.564, 9.14], [2.497, 7.604, 7.518], [2.43, 2.267, 14.396], [8.548, 8.969, 5.761], [0.393, 4.509, 6.498], [9.058, 9.118, 11.507], [6.854, 7.806, 7.235], [10.115, 5.268, 8.86], [3.976, 1.048, 9.237], [6.68, 7.292, 15.056], [9.142, 8.653, 8.331], [6.147, 5.694, 5.961], [2.276, 0.732, 5.532], [8.913, 0.657, 7.298], [0.619, 6.111, 11.278], [10.33, 0.14, 5.154], [0.869, 10.265, 11.796], [8.212, 4.478, 7.205], [9.84, 10.495, 11.192], [4.796, 1.503, 5.382], [5.63, 3.688, 15.927], [2.027, 4.667, 6.451], [3.167, 6.739, 9.994], [9.19, 1.25, 11.882], [4.818, 10.172, 9.549], [0.05, 9.358, 8.752], [6.121, 3.313, 9.256], [3.337, 10.108, 12.417], [6.17, 0.447, 11.769], [0.189, 7.681, 17.455], [6.69, 4.342, 6.662], [7.545, 0.778, 5.038], [4.416, 7.71, 5.767], [2.776, 3.269, 6.042], [6.206, 10.062, 10.43], [5.593, 3.934, 7.804], [2.401, 5.958, 5.483], [9.656, 5.201, 7.313], [9.346, 6.672, 6.702], [5.853, 2.269, 13.897], [8.824, 0.057, 5.766], [1.68, 5.222, 12.291], [7.997, 7.91, 11.268], [0.585, 8.005, 9.601], [1.202, 10.078, 5.859], [2.55, 5.073, 7.939], [4.798, 6.534, 8.083], [8.73, 6.845, 10.298], [1.067, 2.401, 15.281], [6.364, 1.635, 5.795], [6.3, 4.213, 10.546], [6.475, 1.238, 7.377], [5.026, 3.624, 14.385], [3.366, 1.736, 6.148], [7.773, 1.135, 8.36], [0.888, 9.844, 7.449], [8.057, 7.248, 14.205], [8.456, 7.984, 7.027], [6.737, 3.186, 5.55], [2.553, 4.182, 11.495], [7.462, 0.039, 9.489], [1.851, 8.677, 5.266], [2.903, 9.619, 15.313], [4.7, 2.304, 22.202], [4.168, 2.287, 17.86], [8.435, 3.656, 18.45], [1.254, 9.102, 18.573], [2.949, 1.156, 22.626], [3.08, 7.746, 16.007], [4.888, 9.229, 14.54], [2.947, 10.222, 21.098], [6.452, 10.22, 21.096], [6.95, 0.506, 15.996], [4.699, 3.557, 20.62], [4.398, 5.732, 16.954], [6.452, 8.848, 22.566], [9.95, 8.846, 22.578], [8.21, 8.809, 20.615], [9.083, 6.107, 14.68], [2.947, 6.408, 22.627], [4.476, 9.692, 17.001], [4.7, 0.833, 20.811], [9.947, 4.967, 21.102], [8.199, 6.085, 20.807], [6.45, 1.155, 22.625], [7.167, 2.217, 17.79], [6.361, 9.057, 16.075], [4.699, 7.555, 22.198], [10.099, 9.043, 15.92], [1.191, 8.809, 20.615], [8.202, 3.559, 20.618], [1.522, 10.182, 16.891], [6.541, 10.431, 18.949], [8.278, 9.018, 17.101], [1.198, 0.836, 20.809], [2.946, 4.968, 21.105], [4.698, 6.082, 20.812], [1.153, 5.774, 18.173], [8.519, 4.027, 16.499], [6.451, 3.597, 22.573], [6.074, 7.831, 17.713], [8.201, 0.836, 20.806], [0.808, 4.929, 16.499], [8.763, 8.7, 14.478], [1.198, 3.558, 20.622], [2.945, 8.848, 22.566], [6.449, 6.407, 22.625], [8.201, 2.303, 22.2], [6.449, 4.969, 21.102], [4.713, 4.172, 18.144], [4.7, 8.807, 20.615], [2.697, 6.42, 12.863], [9.691, 2.099, 18.292], [7.263, 2.498, 15.679], [7.684, 7.125, 12.635], [2.89, 4.816, 18.909], [9.973, 10.029, 18.948], [8.201, 7.555, 22.198], [0.698, 4.616, 13.438], [9.945, 3.595, 22.576], [8.344, 0.45, 17.931], [4.676, 0.544, 18.467], [1.196, 7.556, 22.199], [9.851, 5.197, 18.944], [9.946, 6.403, 22.627], [9.95, 10.217, 21.1], [9.949, 1.152, 22.627], [1.197, 6.084, 20.811], [4.115, 7.514, 17.684], [8.716, 2.84, 14.26], [6.546, 4.755, 18.905], [10.033, 4.41, 15.013], [2.949, 3.598, 22.578], [1.198, 2.302, 22.204], [3.392, 3.556, 14.452], [4.997, 0.33, 13.355], [10.18, 1.081, 13.901], [4.426, 5.25, 11.305], [2.186, 8.091, 11.465], [7.349, 2.557, 12.024], [5.366, 4.87, 13.459], [8.068, 7.384, 18.651], [0.607, 1.516, 17.017], [4.392, 6.623, 14.497], [3.386, 1.045, 14.859], [2.411, 7.413, 18.717], [2.946, 10.227, 19.057], [1.052, 9.403, 14.527], [6.578, 8.487, 10.719], [9.617, 0.501, 16.152]]}, "run_times": ["melt and quench of 2 cells with the learned potential PET-MAD, 64 runs (160 atoms): 1,933 to 5,438 s each on 4 vCPUs (AMD EPYC, Intel Xeon).", "r²SCAN relaxation, 127 runs (160 atoms): 93 to 488 s each on 16 vCPUs (AMD EPYC, Intel Xeon).", "HSE06 single point, 4 runs (160 atoms): 426 to 916 s each on 16 vCPUs (AMD EPYC, Intel Xeon)."]}